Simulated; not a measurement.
{"formula": "K2IrBr4F2", "space_group": "C2/m", "property": "effective masses", "method": {"name": "r²SCAN+rVV10 without spin–orbit coupling or phonons, as the bare bands' conductivity masses, averaged over each edge's carriers at 300 K", "program": "The DFT code and BoltzTraP2 26.3.1"}, "notes": ["A carrier's mass is the harmonic mean over directions.", "The distance to the next band is the least at one k-point, among the states within 0.1 eV of the edge.", "The masses are averaged over magnetic domains.", "Spin–orbit coupling on its heavy atoms can change the masses markedly.", "The moments are held in their order, which a real crystal may have lost at 300 K. Another order, even of nearly the same energy, can halve or double a heavy mass.", "Values are capped at 50 mₑ. A heavier mass is only rough, and the interpolation's noise can make it far too light.", "The remaining notes are on the crystal's structure and ground state.", "Without a U, the gap in r²SCAN+rVV10 of a compound with moments on an open d shell can be several times too narrow.", "The magnetic orders were compared without spin–orbit coupling, which is strong on Ir, and can change which is lowest.", "r²SCAN+rVV10 can choose the wrong magnetic order, or give one to a crystal that really has none."], "caution": "Some of these results are doubtful; see the notes after them.", "values": {"electron_mass_mₑ": 25, "electron_masses_by_direction_mₑ": {"at 6° from c": 11, "at 6° from the normal to the bc plane": 35, "along b": "over 50"}, "electron_density_of_states_mass_mₑ": 12, "effective_density_of_conduction_states_at_300_K_per_cm3": 1e+21, "distance_to_the_next_conduction_band_of_its_spin_eV": 1.47, "hole_mass_mₑ": 3.3, "hole_masses_by_direction_mₑ": {"along b": 2.3, "at 18° from c": 3.2, "at 18° from the normal to the bc plane": 6.5}, "hole_density_of_states_mass_mₑ": 2.8, "effective_density_of_valence_states_at_300_K_per_cm3": 1.2e+20, "distance_to_the_next_valence_band_of_its_spin_eV": 0.1}, "structure": {"cell": {"a": 9.204, "b": 10.679, "c": 6.518, "beta": 134.24}, "sites": [["K", "4h", 0, 0.1919, 0.5], ["Ir", "2a", 0, 0, 0], ["Br", "4g", 0, 0.2335, 0], ["Br", "4i", 0.3165, 0, 0.507], ["F", "4i", 0.1461, 0, 0.8818]], "relaxed_in": "r²SCAN+rVV10", "starting_structure": "a calculated one from the Alexandria database"}, "ground_state": {"method": "r²SCAN+rVV10", "program": "dft", "energy_above_hull_meV_per_atom": 26, "magnetic_order": "antiferromagnetic", "kind_of_order_is_decided_in_this_method": false}, "notes_on_the_results": {"notes": ["Electrons: 11.3 mₑ at 6° from c, 35.4 at 6° from the normal to the bc plane and 210 along b, with a harmonic mean of 24.6. Their density-of-states mass, with all bands and valleys, is 11.8 mₑ. At the edge's own wavevector, the next band of its spin lies 1.72 eV higher. Among the states within 0.1 eV of the edge, that vertical distance falls to about 1.47 eV.", "The gap of these bands, 0.36 eV, is well under HSE06's, 1.49, so their edges may be other states than the real ones, or have other shapes.", "The magnetic cell is twice as large as the crystal's primitive cell. That folds the bands, so the next band can be the same one, brought from another wavevector.", "The remaining notes are on the crystal's structure and ground state.", "The magnetic order is undecided, since the orders that were compared may have ended in different structures or states.", "The pattern of the opposed spins is in doubt, since the order that was lowest in rougher runs seems to lack a change of structure by which the ground state gained.", "Against the structure on which the magnetic orders were first compared, the lowest one's relaxation strains the crystal by up to 8.0% and shifts atoms by up to 0.43 Å."], "on_the_method": {"known_error": "We have no test on magnets or on bands as narrow as its electrons' and holes', whose masses depend strongly on the functional, and whose real carriers often hop as small polarons."}}, "run_times": {"this_property": ["r²SCAN+rVV10 single point with band energies, 4 runs (18 atoms, 96 k-points, spin-polarised): from 28 s (bands at 296 k-points) to 62 s (bands at 320 k-points) on 16 vCPUs, summing to 3.2 min.", "BoltzTraP2, band interpolation and Boltzmann transport (18 atoms, 10 bands, 331 irreducible k-points): 5 s on 4 vCPUs (AMD EPYC).", "Together these used 52 vCPU-minutes."]}}